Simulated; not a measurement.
{"material": "amorphous Al₄₇Hf₂₀Zr₁₉Si₁₄ oxide", "nominal_atomic_percent": {"Al": 17.0, "Hf": 7.23, "O": 63.83, "Si": 5.06, "Zr": 6.87}, "how_its_cells_were_made": "The learned potential PET-MAD-S 1.6 cooled 6 melts of about 100 atoms (starting temperature 3100 to 3500 K) at 67 to 77 K/ps, with its pressure corrected to DFT's, to 45% of their starting temperature, and then to 300 K in a few ps. VASP, in r²SCAN+rVV10 without spin, then relaxed each glass's atoms and volume at 0 K. Springs kept the hot anions from pairing. So fast a quench leaves more disorder than a real glass has, and the composition may really crystallise or unmix.", "cell": "Number 3 of 6. One cell's values scatter about the glass's.", "atoms_in_the_cell": {"Al": 16, "Hf": 7, "O": 62, "Si": 5, "Zr": 7}, "structure": {"method": "A learned potential's quench, last relaxed in r²SCAN+rVV10 by our DFT code.", "cubic_cell_side_angstrom": 10.409, "positions_angstrom": {"Al": [[6.13, 7.67, 3.24], [3.85, 6.45, 10.41], [7.89, 7.52, 0.97], [7.55, 7.08, 5.95], [9.95, 3.75, 3.69], [1.36, 7.15, 8.22], [3.62, 2.71, 6.33], [8.01, 4.54, 9.49], [7.8, 1.96, 0.27], [7.77, 2.55, 4.39], [6.59, 9.99, 5.32], [10.31, 0.75, 4.05], [8.16, 10.36, 2.68], [9.33, 1.91, 8.54], [10.05, 6.39, 0.04], [0.33, 8.62, 2.27]], "Hf": [[0.56, 1.49, 1.29], [3.31, 10.33, 3.29], [2.41, 9.13, 0.22], [8.7, 8.59, 8.27], [1.03, 0.22, 7.38], [3.63, 1.5, 9.47], [1.21, 3.93, 8.86]], "O": [[4.94, 4.04, 6.66], [9.16, 7.78, 6.28], [3.57, 0.26, 0.87], [7.06, 7.5, 7.58], [7.17, 0.74, 1.27], [3.08, 3.01, 8.18], [7.48, 1.67, 8.86], [4.76, 8.82, 2.77], [0.61, 9.85, 0.86], [0.8, 7.39, 3.48], [4.97, 6.35, 3.6], [4.56, 8.25, 0.15], [2.24, 10.36, 9.05], [2.34, 7.4, 9.65], [4.19, 3.56, 2.18], [0.68, 3.33, 2.36], [2.82, 0.7, 6.48], [9.52, 1.72, 10.32], [6.79, 4.48, 8.21], [4.88, 10.23, 5.09], [4.94, 1.02, 2.64], [6.83, 8.26, 4.83], [2.95, 6.34, 1.55], [6.14, 3.12, 3.64], [9.38, 3.75, 8.74], [4.2, 8.86, 7.25], [5.37, 5.39, 0.44], [2.02, 2.49, 0.17], [1.19, 5.51, 7.8], [4.96, 1.58, 7.52], [2.76, 9.02, 4.86], [10.18, 7.49, 9.03], [0.35, 10.24, 5.52], [3.03, 4.81, 9.95], [7.14, 6.5, 2.26], [2.26, 3.77, 5.93], [7.4, 8.56, 9.9], [1.5, 0.82, 3.14], [7.45, 3.64, 0.53], [8.28, 3.92, 3.21], [7.1, 5.45, 5.71], [2.12, 6.57, 5.47], [0.11, 4.94, 4.82], [1.29, 8.55, 7.19], [5.05, 2.68, 10.03], [0.63, 5.0, 0.21], [9.67, 7.58, 1.29], [2.4, 5.02, 3.58], [8.32, 6.08, 10.23], [6.9, 10.15, 7.1], [9.62, 2.27, 4.69], [9.64, 9.46, 3.43], [9.49, 0.02, 8.14], [0.59, 2.09, 7.92], [3.8, 2.15, 4.57], [7.29, 2.84, 6.08], [7.45, 0.64, 4.21], [2.29, 8.79, 2.27], [9.38, 1.22, 2.45], [5.46, 0.01, 9.35], [4.62, 6.43, 8.67], [7.21, 8.88, 2.15]], "Si": [[6.58, 4.19, 6.56], [1.7, 5.0, 5.1], [3.67, 9.77, 6.06], [4.7, 2.5, 3.31], [6.25, 0.85, 8.12]], "Zr": [[2.3, 4.36, 1.56], [0.51, 8.16, 5.26], [5.56, 9.94, 1.13], [4.73, 4.31, 8.87], [6.36, 4.65, 2.08], [5.47, 8.18, 8.61], [3.08, 7.02, 3.48]]}}, "density": {"method": "The volume that VASP's r²SCAN+rVV10 gave after the learned potential's quench.", "known_error": "It was 4% from the measured density (root mean square) in 45 oxide glasses and dense films.", "g_per_cm3": 5.08}, "thermal_conductivity": {"method": "Calculated by the harmonic theory of Allen and Feldman, in r²SCAN+rVV10 without spin, by our plane-wave PAW DFT code. That relaxed the cell's atoms again at its volume, to 0.003 eV/Å, and found its force constants by perturbation theory, at 500 eV and Γ. They were interpolated to 4×4×4 wavevectors, with the long-ranged forces of the Born charges. A mode's diffusivity sums its couplings to the others by the heat flux, and we gave that sum's delta function a Gaussian's standard deviation of 1.4 meV, which is four spacings of the lower half of the modes. The modes have Bose–Einstein statistics, and the structure is frozen at every temperature. Anharmonicity, the long free paths of sound waves, any electrons' heat and a film's interfaces are left out.", "known_error": "It usually reads low, and it failed its check on films. For about 55 bulk oxide glasses at room temperature, it gave a median 0.8 of the measured value, and 0.65 to 1.1 for eight in ten. About a quarter of those were measured as diffusivities, which we multiplied by our own heat capacities. For 19 oxide and nitride films the median was 0.8 too, but that range was 0.5 to 1.6, and it predicted the changes between one laboratory's films no better than assuming none. In–Zn and In–Ga–Zn oxides read 0.45 to 0.75, and no oxide of Hf or Zr could be checked. Other temperatures are nearly unchecked, and the cold values can be much lower still, as Si₃N₄'s was at 100 K.", "at_300_k_w_per_m_k": 0.922, "along_x_y_and_z_at_300_k_w_per_m_k": [0.937, 0.936, 0.894], "by_temperature_w_per_m_k": {"100 K": 0.389, "150 K": 0.583, "200 K": 0.731, "250 K": 0.841, "300 K": 0.922, "400 K": 1.03, "500 K": 1.09, "600 K": 1.12}}, "dielectric_response": {"method": "Perturbation theory in r²SCAN+rVV10 by our DFT code, on a shifted 2×2×2 mesh, with the ions' part from the harmonic modes at Γ. One soft mode can dominate that part in a cell.", "known_error": "These weren't themselves checked against measurements. In 356 oxide cells both constants were a median 2% above those of a method in VASP, whose static constant erred by about 25% against measured oxides. That one was 1.6 to 1.8 times too high for five of nine films with much La or Zr, and only 0.4 to 0.6 of the four highest measured constants, those of Nb₂O₅, SrTa₂O₆, LaLuO₃ and a bismuth borate.", "electronic_dielectric_constant": 3.48, "static_dielectric_constant": 15.0, "mean_born_charges_e": {"Al": 2.96, "Hf": 4.69, "O": -2.1, "Si": 3.33, "Zr": 4.76}}, "run_times": ["r²SCAN+rVV10 relaxation, perturbation theory with a field and Allen–Feldman sums in our DFT code (97 atoms): 455 s on 16 vCPUs (AMD EPYC)."]}